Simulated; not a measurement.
{"formula": "Cs3Bi2Br9", "space_group": "P-3m1", "property": "point defect", "of": {"defect": "Br vacancy", "site": ["Br", "6i", 0.1638, 0.8362, 0.6593]}, "method": {"name": "DD-RSH-CAM supercell at one k-point, with the atoms held where r²SCAN+rVV10 left them after a search in PBEsol, and corrected for its size", "program": "VASP 6.6.1, with our DFT code for the band gap and the permittivities, and pydefect 0.10.1 for the correction", "known_error": "Seven anion vacancies' levels were 0.2 eV from measured ones on average."}, "notes": ["The exact exchange is cut off at 8.0 Å, the radius of a sphere of the supercell's volume, but the nearest images lie only 9.8 Å apart. A bond's or an ion's electrons spread over an Å or two, so they partly exchange with their own copies, which lowers the valence band, and can put a level in DD-RSH-CAM too high in the gap by perhaps 0.2 eV.", "The remaining notes are on the crystal's structure and ground state.", "Without spin–orbit coupling, the gap in r²SCAN+rVV10 of a compound of Pb, Bi or Po can be far wider than the real one, as it is in PbTe and Bi₂Te₃.", "With spin–orbit coupling a gap in r²SCAN+rVV10 is usually too narrow, so it needn't be nearer the real one than the gap without."], "caution": "Some of these results are doubtful; see the notes after them.", "values": {"stable_charges": null, "transition_levels": null}, "structure": {"cell": {"a": 7.896, "c": 9.798}, "sites": [["Cs", "1a", 0, 0, 0], ["Cs", "2d", "1/3", "2/3", 0.336], ["Bi", "2d", "1/3", "2/3", 0.8068], ["Br", "3e", 0.5, 0, 0], ["Br", "6i", 0.1638, 0.8362, 0.6593]], "relaxed_in": "r²SCAN+rVV10", "starting_structure": "a measured one from the Crystallography Open Database"}, "ground_state": {"method": "r²SCAN+rVV10", "program": "our DFT code", "energy_above_hull_meV_per_atom": 0, "magnetic_order": "none"}, "notes_on_the_results": {"notes": ["Charges from +1 to −1 were calculated, in a supercell of 56 atoms whose images lie 9.8 Å apart. There, at one mean-value k-point, away from Γ, VASP relaxed six defect structures with PBEsol, and then, with r²SCAN+rVV10, the best at each charge that the defect held. A relaxation stops, often at its first step in the second functional, once it is predicted to gain under 4 meV more in the first or 8 meV in the second, and that gain is counted. One that runs out of steps may have up to 50 meV left. The size correction (after Kumagai and Oba) uses a static permittivity taken as 9.5 to 9.7 by axis. In our DFT code's perturbation theory with r²SCAN a polar vibration is too near zero in frequency to fix the permittivity, and that vibration is taken as real and very soft. Of two sites it is on the one that is lowest at a charge of +1, by 0.06 eV in PBEsol. Its other charges were started only there, and on another site its levels may differ.", "VASP then ran DD-RSH-CAM on three of the defect's structures and on the perfect cell, with the atoms held. Those are the states that were stable in r²SCAN or might become so, and the hybrid hasn't tested any other charge. The valence-band top is the perfect cell's highest level, moved by r²SCAN's step from its k-point to the true top, and the gap of 4.0 eV is DD-RSH-CAM's by our DFT code. These values leave out spin–orbit coupling, which narrows the ground state's gap by 0.85 eV. DD-RSH-CAM's share of exact exchange falls from 100% at short range to 26% at long range, which is the inverse of the crystal's electronic permittivity, and is half way between at 0.4 Å.", "Its levels in DD-RSH-CAM aren't settled, since the exact exchange reaches too far for a supercell of this shape.", "Counting from the valence-band top, the study from r²SCAN+rVV10's energies, in HSE06's gap of 3.1 eV, has (+1/0) at 1.87 eV; (0/−1) at 2.80 eV. That puts (+1/0) 1.27 eV and (0/−1) 0.34 eV below HSE06's conduction-band bottom.", "These further numbers aren't settled. By DD-RSH-CAM's own states, at +1, 0 and −1, (+1/0) lies 1.53 eV below the conduction-band bottom, and (0/−1) lies 0.54 eV below the conduction-band bottom.", "Another form of this crystal is 4 meV per atom lower, so this one may be unstable to a distortion that this supercell can't hold."]}, "run_times": {"this_property": ["Our DFT code, r²SCAN DFPT permittivity and Born charges with their ground state (14 atoms, 36 k-points, further k-points of its own for the field's response): 15 s on 16 vCPUs (AMD EPYC).", "Our DFT code, RPA@r²SCAN dielectric matrix at one q-point with its ground state (14 atoms, 1 k-point, 2,207 empty bands, 100 eV screening cutoff): 48 s on 16 vCPUs (AMD EPYC).", "Our DFT code, DD-RSH-CAM single point (14 atoms, 18 k-points): 1.7 min on 16 vCPUs (AMD EPYC).", "Our DFT code, DD-RSH-CAM's screened stand-in single point with band energies (14 atoms, 18 k-points, bands at 2 k-points): 1.9 min on 16 vCPUs (Intel Xeon).", "Our DFT code, r²SCAN single point, 2 runs (14 atoms): 8 s (18 k-points) and 23 s (100 k-points) on 4 vCPUs (AMD EPYC).", "Our DFT code, r²SCAN single point with band energies (14 atoms, 18 k-points, bands at 45 k-points): 11 s on 16 vCPUs (AMD EPYC).", "Our DFT code, r²SCAN single point with band energies (14 atoms, 18 k-points, bands at 15 k-points): 18 s on 4 vCPUs (AMD EPYC).", "Our DFT code, HSE06 single point with band energies (14 atoms, 18 k-points, bands at 2 k-points): 85 s on 16 vCPUs (Intel Xeon).", "Our DFT code, r²SCAN single point with band energies (14 atoms, 36 k-points, bands at 4 k-points): 14 s on 4 vCPUs (Intel Xeon).", "Our DFT code, r²SCAN DFPT Γ-point phonons, permittivity and Born charges with their ground state (14 atoms, 36 k-points, further k-points of its own for the field's response): 56 s on 16 vCPUs (Intel Xeon).", "pydefect, finite-size charge corrections, 7 runs: 2 to 3 s each on 4 vCPUs, summing to 15 s.", "Its runs, timed or not, include those on the perfect crystal, and the semilocal search for the defect's structures."]}}